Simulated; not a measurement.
{"material": "amorphous Ti₀.₉Nb₀.₁O₁.₂₅N₀.₅₃ on GaN", "family": "amorphous insulators on GaN and silicon carbide", "design": {"channel": "GaN", "host": "Ti", "guest": "Nb", "share": 0.1, "nitrogen": 0.3}, "what": "one cell of amorphous Ti₀.₉Nb₀.₁O₁.₂₅N₀.₅₃", "formula": "Nb4Ti34N20O48", "method": "Quenched from the melt with the learned potential PET-MAD, which also gave the vibrations, and relaxed with its cell in r²SCAN (our DFT code). The gap with vibrations is from one snapshot, so its difference from the gap at rest is noisy. A gap is at Γ. It passes over one filled level for every 20 anions, and up to as many empty ones that are spread over fewer than ten atoms. The optical permittivity is from r²SCAN in VASP.", "check_against_measurements": {"summary": "Barriers for holes were compared with 18 photoemission values from three groups, mostly of simple oxides on GaN. A change of insulator within one group's values was 0.63 eV off, against 1.03 eV for predicting no change, but among the metal oxides alone it was hardly better than predicting no change. Barriers for electrons failed the same check (1.6 eV off, no better than no change), and oxynitrides, the interface's own dipole and the other properties are unchecked.", "properties": {"barrier for holes": {"bar": "missed, with an error in a change of 0.63 eV, where 0.5 was allowed and predicting no change gives 1.03", "least_change_taken_as_resolved": "0.65 eV"}}, "failed": {"barrier for electrons": "an error in a change of 1.63 eV, against a bar of 0.50 and 1.60 for predicting no change"}}, "known_limit": "Against 12 measured cases on GaN and SiC, ten of this method's conduction edges were within about 0.8 eV, as often high as low. MgO's was about 3 eV too low, and that of an oxide of Al and Ti 1.5 eV too high. So a change in the barrier for electrons between insulators was no better than predicting none.", "caveats": ["By our own rule, a cell is partly crystallised if its cations' strongest Bragg peak is over half a perfect crystal's. Glassy ones have 0.15 to 0.4 of it, and some lie between.", "The hybrid's gaps of these glasses can miss those of real films by about 2 eV either way. Silica's is 9.9 eV against a measured 8.9 (Afanas'ev and Stesmans, 2000), and MgO's barriers on GaN are 2.3 eV for holes and 0.1 for electrons, against a measured 1.2 and 2.8 (Supardan and colleagues, 2019)."], "quench_ps": 13.8, "partly_crystallised": false, "gap_ev": {"r2scan": 2.34, "hse06": 3.23, "dielectric_dependent_pbe0": 3.248, "dielectric_dependent_pbe0_with_vibrations": 3.019}, "cations": {"Nb": {"anions_around": 6.25, "median_bond_angstrom": 2.045}, "Ti": {"anions_around": 5.382, "median_bond_angstrom": 1.958}}, "largest_force_left_ev_angstrom": 0.019, "structure_from_learned_potential": {"lattice_angstrom": [[11.056, 0.0, 0.0], [0.0, 11.056, 0.0], [0.0, 0.0, 11.056]], "sites_fractional": [["O", 0.6129, 0.7808, 0.0721], ["O", 0.9504, 0.5043, 0.8809], ["O", 0.5931, 0.2103, 0.3809], ["O", 0.8431, 0.2294, 0.8755], ["O", 0.5978, 0.6873, 0.5715], ["O", 0.368, 0.6243, 0.6756], ["Ti", 0.3577, 0.4716, 0.8124], ["Ti", 0.866, 0.0328, 0.2178], ["Ti", 0.274, 0.2753, 0.1205], ["Ti", 0.032, 0.3212, 0.192], ["Ti", 0.8335, 0.767, 0.2299], ["Ti", 0.2173, 0.2347, 0.4175], ["Ti", 0.0962, 0.0006, 0.0298], ["N", 0.2985, 0.6122, 0.9119], ["O", 0.2073, 0.6548, 0.2633], ["O", 0.3775, 0.3702, 0.9499], ["Ti", 0.5536, 0.6536, 0.1786], ["N", 0.9721, 0.673, 0.2634], ["O", 0.3709, 0.5303, 0.427], ["Ti", 0.3713, 0.9822, 0.4509], ["O", 0.1454, 0.8826, 0.1358], ["O", 0.8257, 0.5785, 0.4711], ["Ti", 0.6525, 0.955, 0.0555], ["Nb", 0.1939, 0.2178, 0.8684], ["O", 0.688, 0.0814, 0.1809], ["O", 0.4937, 0.0176, 0.0527], ["N", 0.7351, 0.4145, 0.7243], ["O", 0.9404, 0.8147, 0.5589], ["O", 0.6099, 0.4533, 0.4847], ["Ti", 0.8236, 0.9206, 0.4927], ["Ti", 0.3299, 0.7341, 0.8063], ["Ti", 0.7831, 0.4279, 0.5535], ["O", 0.1968, 0.393, 0.4977], ["Ti", 0.3636, 0.0208, 0.9533], ["O", 0.847, 0.6856, 0.0588], ["O", 0.8409, 0.3738, 0.391], ["N", 0.0454, 0.2117, 0.5146], ["O", 0.2635, 0.8876, 0.8872], ["Ti", 0.0973, 0.7951, 0.2702], ["O", 0.5357, 0.5267, 0.8212], ["O", 0.1268, 0.6233, 0.5059], ["N", 0.1414, 0.724, 0.7486], ["Ti", 0.6885, 0.6694, 0.424], ["Ti", 0.0996, 0.3656, 0.6329], ["O", 0.3758, 0.2846, 0.4118], ["O", 0.9332, 0.2041, 0.2617], ["N", 0.1023, 0.6067, 0.0279], ["Nb", 0.6301, 0.1293, 0.5569], ["N", 0.9815, 0.8892, 0.9129], ["N", 0.7417, 0.9713, 0.911], ["Nb", 0.8843, 0.0669, 0.851], ["N", 0.9455, 0.4281, 0.6284], ["O", 0.7365, 0.7134, 0.8536], ["Ti", 0.0962, 0.7825, 0.5614], ["N", 0.8093, 0.9012, 0.1192], ["O", 0.4327, 0.3614, 0.702], ["O", 0.7336, 0.621, 0.2578], ["N", 0.1829, 0.2438, 0.2513], ["N", 0.191, 0.4336, 0.7807], ["N", 0.0916, 0.0741, 0.8533], ["Ti", 0.9457, 0.5575, 0.0425], ["N", 0.3621, 0.1377, 0.837], ["N", 0.9061, 0.0488, 0.6841], ["O", 0.374, 0.8192, 0.5143], ["O", 0.5809, 0.5528, 0.0412], ["O", 0.4021, 0.6855, 0.1344], ["Ti", 0.5923, 0.666, 0.9032], ["Ti", 0.1235, 0.5782, 0.8547], ["Ti", 0.2616, 0.5987, 0.1072], ["Ti", 0.8889, 0.3744, 0.7861], ["N", 0.5899, 0.1989, 0.7057], ["O", 0.7724, 0.2437, 0.5517], ["Ti", 0.5407, 0.1333, 0.2461], ["Ti", 0.9018, 0.5199, 0.313], ["O", 0.8979, 0.4358, 0.1476], ["Ti", 0.1885, 0.5312, 0.3916], ["O", 0.9536, 0.9077, 0.2909], ["Ti", 0.4939, 0.4024, 0.3838], ["O", 0.5294, 0.6838, 0.3514], ["N", 0.0597, 0.4448, 0.3076], ["O", 0.4841, 0.7799, 0.8476], ["Ti", 0.4062, 0.1917, 0.6822], ["O", 0.1335, 0.9439, 0.6435], ["O", 0.1269, 0.3133, 0.0288], ["Ti", 0.063, 0.1068, 0.6536], ["O", 0.2276, 0.2077, 0.6727], ["N", 0.4538, 0.0798, 0.5577], ["O", 0.2373, 0.0708, 0.4373], ["O", 0.8256, 0.0644, 0.4004], ["O", 0.3011, 0.4489, 0.1513], ["O", 0.4513, 0.2474, 0.1523], ["O", 0.0349, 0.2618, 0.76], ["Ti", 0.5965, 0.3561, 0.7909], ["O", 0.6157, 0.3264, 0.9596], ["O", 0.4592, 0.0075, 0.3122], ["O", 0.9672, 0.08, 0.0811], ["Ti", 0.8959, 0.22, 0.4326], ["Ti", 0.1143, 0.8849, 0.8022], ["Nb", 0.441, 0.6665, 0.5209], ["N", 0.7504, 0.8182, 0.3842], ["N", 0.2425, 0.1125, 0.03], ["O", 0.6925, 0.972, 0.581], ["Ti", 0.5111, 0.393, 0.0604], ["O", 0.1513, 0.843, 0.4176], ["O", 0.5352, 0.4553, 0.2331], ["Ti", 0.8308, 0.8203, 0.9527]]}, "structure_after_r2scan": {"lattice_angstrom": [[11.346, -0.481, -0.045], [-0.481, 11.059, 0.179], [-0.045, 0.179, 10.51]], "sites_fractional": [["O", 0.6158, 0.7838, 0.0286], ["O", 0.9538, 0.5135, 0.8998], ["O", 0.5851, 0.1698, 0.377], ["O", 0.8339, 0.2322, 0.8555], ["O", 0.6055, 0.6899, 0.5825], ["O", 0.3524, 0.612, 0.6621], ["Ti", 0.3499, 0.4744, 0.7888], ["Ti", 0.869, 0.0387, 0.2081], ["Ti", 0.2725, 0.2772, 0.1367], ["Ti", 0.0365, 0.3265, 0.1856], ["Ti", 0.8404, 0.7701, 0.2259], ["Ti", 0.2105, 0.2457, 0.4377], ["Ti", 0.0782, 0.9967, 0.0518], ["N", 0.3077, 0.6066, 0.9078], ["O", 0.2242, 0.6701, 0.2691], ["O", 0.3649, 0.3597, 0.9513], ["Ti", 0.5611, 0.6539, 0.166], ["N", 0.9812, 0.6801, 0.2456], ["O", 0.3798, 0.5373, 0.4287], ["Ti", 0.3285, 0.9756, 0.4553], ["O", 0.1834, 0.8857, 0.119], ["O", 0.8262, 0.5749, 0.4758], ["Ti", 0.6507, 0.9618, 0.0401], ["Nb", 0.2008, 0.2158, 0.8763], ["O", 0.6791, 0.0792, 0.1724], ["O", 0.4863, 0.0086, 0.0606], ["N", 0.7306, 0.4321, 0.7203], ["O", 0.9402, 0.8039, 0.584], ["O", 0.6128, 0.4401, 0.4828], ["Ti", 0.8317, 0.9305, 0.5337], ["Ti", 0.3295, 0.7329, 0.7934], ["Ti", 0.7718, 0.4162, 0.5438], ["O", 0.2033, 0.4036, 0.5247], ["Ti", 0.3402, 0.0119, 0.9799], ["O", 0.8377, 0.6878, 0.0533], ["O", 0.8667, 0.3795, 0.3946], ["N", 0.044, 0.2191, 0.5194], ["O", 0.2767, 0.8732, 0.8808], ["Ti", 0.1219, 0.7958, 0.2582], ["O", 0.5282, 0.5279, 0.8003], ["O", 0.0797, 0.6123, 0.4788], ["N", 0.1372, 0.7082, 0.747], ["Ti", 0.7018, 0.6749, 0.4316], ["Ti", 0.0868, 0.3525, 0.6484], ["O", 0.3753, 0.2879, 0.4218], ["O", 0.9242, 0.2115, 0.2519], ["N", 0.1187, 0.6194, 0.0344], ["Nb", 0.609, 0.1143, 0.5548], ["N", 0.9799, 0.876, 0.9282], ["N", 0.754, 0.9858, 0.8991], ["Nb", 0.9022, 0.0824, 0.8472], ["N", 0.9425, 0.4135, 0.6425], ["O", 0.7383, 0.7251, 0.8232], ["Ti", 0.0837, 0.7681, 0.5699], ["N", 0.7886, 0.9025, 0.1253], ["O", 0.4209, 0.3554, 0.6982], ["O", 0.72, 0.6453, 0.2521], ["N", 0.1711, 0.2426, 0.2662], ["N", 0.1844, 0.4189, 0.7956], ["N", 0.1088, 0.0498, 0.8613], ["Ti", 0.9576, 0.5871, 0.0688], ["N", 0.3586, 0.1246, 0.8497], ["N", 0.9229, 0.0332, 0.6708], ["O", 0.3746, 0.8198, 0.5167], ["O", 0.5704, 0.5604, 0.0228], ["O", 0.4158, 0.6983, 0.135], ["Ti", 0.5908, 0.6768, 0.8728], ["Ti", 0.122, 0.5651, 0.8633], ["Ti", 0.2771, 0.6053, 0.1056], ["Ti", 0.869, 0.3924, 0.7987], ["N", 0.5757, 0.2077, 0.6954], ["O", 0.7642, 0.2325, 0.5411], ["Ti", 0.5245, 0.1145, 0.2275], ["Ti", 0.9543, 0.5311, 0.3528], ["O", 0.9226, 0.4502, 0.1653], ["Ti", 0.1996, 0.5361, 0.4031], ["O", 0.9915, 0.9329, 0.2236], ["Ti", 0.4804, 0.4172, 0.3862], ["O", 0.5396, 0.6968, 0.3536], ["N", 0.092, 0.4489, 0.3102], ["O", 0.4875, 0.7787, 0.8031], ["Ti", 0.4017, 0.179, 0.6854], ["O", 0.1383, 0.9241, 0.6525], ["O", 0.1278, 0.3139, 0.036], ["Ti", 0.0882, 0.0875, 0.6445], ["O", 0.2303, 0.2073, 0.6781], ["N", 0.4372, 0.0585, 0.5653], ["O", 0.2085, 0.0802, 0.4799], ["O", 0.8572, 0.0477, 0.4009], ["O", 0.305, 0.4543, 0.1596], ["O", 0.4475, 0.2482, 0.1593], ["O", 0.0423, 0.2258, 0.7772], ["Ti", 0.5837, 0.3671, 0.7772], ["O", 0.6026, 0.3328, 0.9511], ["O", 0.4043, 0.0131, 0.3079], ["O", 0.9497, 0.0951, 0.0513], ["Ti", 0.8974, 0.2173, 0.4375], ["Ti", 0.117, 0.8675, 0.8218], ["Nb", 0.4553, 0.6828, 0.5153], ["N", 0.7906, 0.8152, 0.3981], ["N", 0.2322, 0.1187, 0.0478], ["O", 0.6866, 0.9693, 0.5847], ["Ti", 0.5002, 0.3956, 0.0515], ["O", 0.1588, 0.8495, 0.4185], ["O", 0.5312, 0.4692, 0.2272], ["Ti", 0.8183, 0.8238, 0.9426]]}, "run_times": ["r²SCAN and HSE06 on the channel's crystal in our DFT code (4 atoms): 11 s on 16 vCPUs (Intel Xeon).", "melt, quench and vibrations of the glass with PET-MAD, 6 runs (106 atoms): 1,038 to 2,767 s each on 4 vCPUs (AMD EPYC, Intel Xeon).", "r²SCAN relaxation of the glass in our DFT code, 6 runs (106 atoms): 136 to 566 s each on 16 vCPUs (AMD EPYC, Intel Xeon).", "levels of the glass in our DFT code, once with HSE06 and twice with dielectric-dependent PBE0, 6 runs (106 atoms): 276 to 607 s each on 16 vCPUs (AMD EPYC, Intel Xeon).", "melt and quench of the insulator on the channel with PET-MAD, 10 runs (287 atoms): 681 to 1,826 s each on 16 vCPUs (AMD EPYC, Intel Xeon).", "r²SCAN relaxation of the stack in our DFT code, 10 runs (377 atoms): 422 to 1,109 s each on 16 vCPUs (AMD EPYC, Intel Xeon)."]}